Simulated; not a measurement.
{"formula": "Bi3In5S12", "space_group": "C2/m", "property": "point defect", "of": {"defect": "Mn on In's site", "site": ["In", "4i", 0.4022, 0, 0.0058]}, "method": {"name": "HSE06 supercell at one k-point, with the atoms held where r²SCAN left them after a search in PBEsol, and corrected for its size", "program": "VASP 6.6.1, with our DFT code for the band gap and the permittivities, and pydefect 0.10.1 for the correction", "known_error": "Twelve levels of V to Ni in five semiconductors, none an oxide or halide, lay 0.2 eV too near the valence band on average and up to 0.75."}, "notes": ["Only the nearest neighbours are listed, so longer bonds may be left out.", "The remaining notes are on the crystal's structure and ground state.", "With spin–orbit coupling a gap in r²SCAN is usually too narrow, so it needn't be nearer the real one than the gap without."], "caution": "Some of these results are doubtful; see the notes after them.", "structure": {"cell": {"a": 33.42, "b": 3.893, "c": 14.465, "beta": 90.37}, "sites": [["Bi", "4i", 0.1344, 0, 0.4855], ["Bi", "4i", 0.3228, 0, 0.7698], ["Bi", "4i", 0.447, 0, 0.2903], ["In", "2a", 0, 0, 0], ["In", "2c", 0, 0, 0.5], ["In", "4i", 0.0699, 0, 0.22], ["In", "4i", 0.2179, 0, 0.9161], ["In", "4i", 0.3264, 0, 0.2799], ["In", "4i", 0.4022, 0, 0.0058], ["S", "4i", 0.0057, 0, 0.3186], ["S", "4i", 0.0621, 0, 0.9013], ["S", "4i", 0.1144, 0, 0.6816], ["S", "4i", 0.1251, 0, 0.1028], ["S", "4i", 0.1931, 0, 0.3483], ["S", "4i", 0.2217, 0, 0.7372], ["S", "4i", 0.2277, 0, 0.0902], ["S", "4i", 0.3185, 0, 0.459], ["S", "4i", 0.3376, 0, 0.1016], ["S", "4i", 0.397, 0, 0.6897], ["S", "4i", 0.4473, 0, 0.473], ["S", "4i", 0.4661, 0, 0.8947]], "relaxed_in": "r²SCAN", "starting_structure": "a calculated one from the Materials Project"}, "values": {"host_band_gap_eV": 2.09, "stable_charges": null, "transition_levels": [{"charges": "+5/+4", "above_valence_band_eV": 0.46, "below_conduction_band_eV": 1.63}, {"charges": "+4/+3", "above_valence_band_eV": 0.57, "below_conduction_band_eV": 1.53}, {"charges": "+3/-1", "above_valence_band_eV": null, "below_conduction_band_eV": null}]}, "ground_state": {"method": "r²SCAN", "program": "our DFT code", "energy_above_hull_meV_per_atom": 10, "magnetic_order": "none"}, "notes_on_the_results": {"notes": ["Charges from +5 to −2 were calculated, in a supercell of 120 atoms whose images lie 11.7 Å apart. There, at one mean-value k-point, away from Γ, VASP relaxed 49 defect structures with PBEsol, and then, with r²SCAN, the best at each charge that the defect held. A relaxation stops, often at its first step in the second functional, once it is predicted to gain under 4 meV more in the first or 8 meV in the second, and that gain is counted. One that runs out of steps may have up to 50 meV left. The size correction (after Kumagai and Oba) uses a static permittivity of 28 to 63 by axis. Of three sites it is on the one that is lowest at a charge of +4, by 2.30 and 2.42 eV in PBEsol. Its other charges were started only there, and on another site its levels may differ. Of the ten sites that In has, only three were calculated.", "VASP then ran HSE06 on nine of the defect's structures and on the perfect cell, with the atoms held. Those are the states that were stable in r²SCAN or might become so, with any other spin that lay lowest in PBEsol but that neither of the two could hold, and the hybrid hasn't tested any other charge. The valence-band top is the perfect cell's highest level, moved by r²SCAN's step from its k-point to the true top, and the gap of 2.1 eV is HSE06's by our DFT code. These values leave out spin–orbit coupling, which narrows the ground state's gap by 0.12 eV.", "As the Fermi level rises through the gap, the defect's charge seems to go from +5 to +4, then +3, then −1. (+5/+4) lies 0.46 eV above the valence-band top and 1.63 eV below the conduction-band bottom. (+4/+3) lies 0.57 eV above the valence-band top and 1.53 eV below the conduction-band bottom. (+3/−1) isn't settled: at a charge of +2, a further electron may well be held like the one before it, but this method can't show by how much. Whatever that state's energy, the charges +3 and +1 cross 0.95 eV above the valence-band top and 1.14 eV below the conduction-band bottom. The charge of −1 may not be stable at all, since the state at a charge of +2 may lie lower.", "Counting from the valence-band top, the study from r²SCAN's energies, in the same gap, has (+5/0) unsettled at 0.82 eV; (0/−1) at 0.99 eV. Not all of that study's levels are settled.", "At a charge of +4, with four unpaired electrons and 92% of the atoms' spin on one Mn, it has 6 S at 2.32 to 2.60 Å, where In had 6 S at 2.57 to 2.68 Å, and 2 S atoms have moved 1.2 Å towards the defect's site, and two S have formed a bond of 2.05 Å. At a charge of +3, with five unpaired electrons and 97% of the atoms' spin on one Mn, it has 6 S at 2.46 to 2.64 Å, where In had 6 S at 2.57 to 2.68 Å, and lies 0.3 Å off the site, and 2 S atoms have moved 1.2 Å towards the defect's site, and two S have formed a bond of 2.07 Å. At a charge of +5, with three unpaired electrons and 83% of the atoms' spin on one Mn, it has 6 S at 2.29 to 2.45 Å, where In had 6 S at 2.57 to 2.68 Å, and 2 S atoms have moved 1.3 Å towards the defect's site, and two S have formed a bond of 2.03 Å. At a charge of −1, with five unpaired electrons and 97% of the atoms' spin on one Mn, it has 6 S at 2.54 to 2.67 Å, where In had 6 S at 2.57 to 2.68 Å.", "In HSE06 some of the charge is in a band at a charge of −2, so that state is left out.", "Where Mn has a partly filled d or f shell, its levels are less sure, since its structures and spins come from semilocal functionals, and a hybrid too can misplace such a shell. At a charge of +5 the correction for the cell's size is 0.3 eV. It takes the charge as a point, and hasn't been tested here at so high a charge, so what rests on that state is less sure than usual.", "These further numbers aren't settled. Another state at a charge of +2 isn't counted, since some of the charge is in a band. If it is counted, then by HSE06's own states, at +5, +4, +3, +2, +1, 0, −1 and −2, (+3/−1) lies 0.93 eV above the valence-band top, and (+3/+2) lies 0.68 eV inside the conduction band. The energy of so spread a hole depends on the cell. At its one k-point, the perfect crystal's highest filled level lies 0.05 eV below the valence-band top, and the hole gains up to 0.05 eV by exchange with itself.", "The charge +4 is stable by only 0.05 eV, which is within this method's error, so it may not be stable at all.", "The remaining notes are on the crystal's structure and ground state.", "The crystal's relaxation began in space group P1 with 40 atoms in the primitive cell, and ended within 0.03 Å of the higher symmetry of space group C2/m.", "The ground state's band edges weren't searched for again with spin–orbit coupling, so its gap with that may be too wide.", "Spin–orbit coupling narrows the gap in r²SCAN little, if at all. In our tests on such compounds of Pb, Bi or Po, that gap was typically 20 to 30% narrower than HSE06's, which may itself be too wide."]}, "run_times": {"this_property": ["Our DFT code, r²SCAN single point, 2 runs (40 atoms): 12 s (10 k-points) and 76 s (48 k-points) on 16 vCPUs (Intel Xeon).", "Our DFT code, HSE06 single point with band energies (40 atoms, 6 k-points, bands at 4 k-points): 5.5 min on 32 vCPUs (Intel Xeon).", "Our DFT code, r²SCAN single point with band energies (40 atoms, 20 k-points, bands at 4 k-points): 17 s on 16 vCPUs (AMD EPYC).", "Our DFT code, r²SCAN DFPT Γ-point phonons, permittivity and Born charges with their ground state (40 atoms, 20 k-points, further k-points of its own for the field's response): 21 min on 16 vCPUs (Intel Xeon).", "Our DFT code, r²SCAN DFPT Γ-point phonons with their ground state (40 atoms, 64 k-points): 74 min on 16 vCPUs (Intel Xeon).", "pydefect, finite-size charge corrections, 62 runs: 2 to 4 s each on 4 vCPUs, summing to 3.0 min.", "Its runs, timed or not, include those on the perfect crystal, and the semilocal search for the defect's structures."]}}